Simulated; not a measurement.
{"formula": "BiPdScSe3", "space_group": "P2_1/m", "property": "band gap", "method": {"name": "HSE06, without phonons or spin–orbit coupling, but for the values that name the coupling", "program": "dft", "known_error": "In our tests on nine compounds of Pd, Pt or Ir without moments, none an oxide, fluoride or chloride, HSE06 missed the measured gap by 0.3 eV on average, either way."}, "notes": ["The change that spin–orbit coupling makes to the gap is from HSE06 made self-consistent with it.", "The remaining notes are on the crystal's structure and ground state.", "The ground state's two gaps alone don't show whether spin–orbit coupling has inverted the bands."], "caution": "Some of these results are doubtful; see the notes after them.", "values": {"band_gap_eV": 0.52, "gap_type": "direct", "valence_top_at": "Γ", "conduction_bottom_at": "Γ", "least_direct_gap_eV": 0.52, "band_gap_with_spin_orbit_eV": 0.39, "least_direct_gap_with_spin_orbit_eV": 0.39}, "structure": {"cell": {"a": 7.681, "b": 3.87, "c": 9.382, "beta": 101.19}, "sites": [["Bi", "2e", 0.1581, 0.25, 0.3144], ["Pd", "2e", 0.0842, 0.25, 0.6026], ["Sc", "2e", 0.6569, 0.25, 0.1525], ["Se", "2e", 0.0999, 0.25, 0.8751], ["Se", "2e", 0.587, 0.25, 0.8563], ["Se", "2e", 0.6967, 0.25, 0.4516]], "relaxed_in": "r²SCAN+rVV10", "starting_structure": "a calculated one from the Open Quantum Materials Database"}, "ground_state": {"method": "r²SCAN+rVV10", "program": "dft", "energy_above_hull_meV_per_atom": 92, "band_gap_eV": 0.17, "band_gap_with_spin_orbit_eV": 0.09, "magnetic_order": "none"}, "notes_on_the_results": {"notes": ["In so narrow a gap the coupling may have inverted the bands, which this calculation doesn't check."]}, "run_times": {"this_property": ["HSE06 single point with band energies, 6 runs (12 atoms): from 24 s (70 k-points, bands at 5 k-points) to 97 s (36 k-points, bands at 5 k-points) on 16 vCPUs, summing to 5.0 min.", "HSE06 single point, 3 runs (12 atoms): from 8 s (18 k-points) to 20 s (70 k-points) on 16 vCPUs (AMD EPYC), summing to 41 s.", "HSE06+SOC single point (12 atoms, 36 k-points): 10 min on 16 vCPUs (Intel Xeon).", "HSE06+SOC single point with band energies (12 atoms, 36 k-points, bands at 5 k-points): 5.7 min on 32 vCPUs (Intel Xeon).", "Together these used 7.3 vCPU-hours."]}}